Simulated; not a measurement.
{"formula": "Sr2Au2Bi3", "space_group": "C2/m", "property": "Bader charges", "method": {"name": "r²SCAN+rVV10, with Bader's analysis of the density", "program": "our DFT code", "known_error": "In our tests on over 100 crystals, our DFT code's and VASP's mean charges of an element differed by 0.01 e in the median, and by about 0.3 e at most, in perchlorates, where our DFT code's match a calculation with all the electrons."}, "notes": ["A Bader charge is not an oxidation state: in a salt it's usually smaller, and in an alloy it also counts how the atoms share the space.", "Our own script averages the atoms' charges, and gives any maximum of the density on a bond between two like atoms of a non-metal or metalloid to those atoms.", "Electrons between the atoms, as in an electride, count as an atom's unless the density has a maximum there.", "The values leave out spin–orbit coupling."], "structure": {"cell": {"a": 11.623, "b": 4.601, "c": 8.009, "beta": 110.5}, "sites": [["Sr", "4i", 0.3595, 0, 0.2046], ["Au", "4i", 0.335, 0, 0.7781], ["Bi", "2a", 0, 0, 0], ["Bi", "4i", 0.1154, 0, 0.4475]], "relaxed_in": "r²SCAN+rVV10", "starting_structure": "a calculated one from the Alexandria database"}, "values": {"mean_charges_e": {"Sr": 1.4, "Au": -1.0, "Bi": -0.27}, "mean_basin_volumes_Å3": {"Sr": 20.1, "Au": 30.1, "Bi": 33.3}}, "ground_state": {"method": "r²SCAN+rVV10", "program": "our DFT code", "energy_above_hull_meV_per_atom": 106, "magnetic_order": "none"}, "run_times": {"this_property": ["Our DFT code, r²SCAN+rVV10 single point with Bader charges (7 atoms, 480 k-points): 15 s on 16 vCPUs (AMD EPYC)."]}}